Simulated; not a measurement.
{"formula": "NaAg2CuCl5", "space_group": "Cmc2_1", "property": "orbital make-up of the electronic states", "method": {"name": "r²SCAN+U+rVV10 (U = 3 eV on Cu), with Löwdin's projections of the states", "program": "our DFT code", "known_error": "In our tests on eleven compounds of Cr to Ni, VASP's U, which acts on other orbitals than our DFT code's, gave the d states 1 to 9 points more of the valence edge, in one made the lowest empty state another band's, and moved the d states' centre up by up to 0.4 eV and the anion's p down by up to 0.6 in the five where those were compared, while another choice of orbitals often changes a share by 10 to 60% of itself."}, "notes": ["Our DFT code projects the states on free atoms' orbitals, made orthogonal by Löwdin's method, and our own script averages over energy, so counts and shares are approximate.", "A shell's centre is the mean energy of the middle 80% of its filled states, over all its element's atoms, and its marks are the means around their 10% and 90% points. Its count includes its share of the bonds, so a formally empty shell has one too.", "Energies are from the Fermi level, and states are counted down to −12 eV, or −17 for Cl 3p. A shell may have gaps between its marks, so its centre is a mean and needn't be a level. Weight in a distant band can pull a mark far out, and the centre too.", "The U lowers the filled states of the shell that it acts on and raises the empty ones, so these figures depend on its size.", "Densities of states are of both spins, and are converged to about 5%, except beside narrow peaks and in dips. Those at the Fermi level are averaged over about 0.1 eV, so beside a steep edge they take in its tail.", "The rest of the states lies in shells that aren't named, such as most elements' outer s, or in no orbital, as between the atoms. Most metals' empty p shells aren't projected on, so their neighbours' counts and shares take in part of that weight.", "The remaining notes are on the crystal's structure and ground state.", "r²SCAN+U+rVV10 can choose the wrong magnetic order, or give one to a crystal that really has none."], "caution": "The crystal's structure or ground state is in some doubt; see the notes after the results.", "structure": {"cell": {"a": 3.815, "b": 19.948, "c": 11.034}, "sites": [["Na", "4a", 0, 0.1951, 0], ["Ag", "4a", 0, 0.1241, 0.3159], ["Ag", "4a", 0, 0.1749, 0.6508], ["Cu", "4a", 0, 0.446, 0.3821], ["Cl", "4a", 0, 0.0486, -0.0087], ["Cl", "4a", 0, 0.3058, 0.6715], ["Cl", "4a", 0, 0.3369, 0.9882], ["Cl", "4a", 0, 0.3359, 0.3239], ["Cl", "4a", 0, 0.4662, 0.7634]], "relaxed_in": "r²SCAN+U+rVV10 (U = 3 eV on Cu)", "starting_structure": "a calculated one from the Alexandria database"}, "values": {"filled_shells": {"Ag 4d": {"electrons_per_atom": 9.9, "centre_eV": -2.1, "lower_mark_eV": -3.7, "upper_mark_eV": -0.8}, "Cu 3d": {"electrons_per_atom": 9.4, "centre_eV": -3.67, "lower_mark_eV": -5.2, "upper_mark_eV": -1.6}, "Cl 3p": {"electrons_per_atom": 5.6, "centre_eV": -2.94, "lower_mark_eV": -4.8, "upper_mark_eV": -0.9}}, "states_at_the_fermi_level_per_eV_per_atom": 0.28, "mean_states_per_eV_per_atom_in_ranges_from_the_fermi_level": {"−1.5 to 0 eV": 0.87, "−0.3 to 0 eV": 0.39, "0 to 0.3 eV": 0.31, "0 to 1.5 eV": 0.073}, "shares_at_the_fermi_level_percent": {"Cl 3p": 46, "Cu 3d": 29, "Ag 4d": 24, "the rest": 2}, "states_at_the_fermi_level_per_eV_per_atom_of_its_element": {"Ag 4d": 0.3, "Cu 3d": 0.72, "Cl 3p": 0.23}}, "ground_state": {"method": "r²SCAN+U+rVV10", "program": "our DFT code", "energy_above_hull_meV_per_atom": 97, "magnetic_order": "ferromagnetic", "kind_of_order_is_decided_in_this_method": false}, "notes_on_the_results": {"notes": ["Within 1.5 eV of the Fermi level the density of states, per eV and atom and averaged over about 0.1 eV, is highest (1.61) at −1.35 eV. Within 1.5 eV of the Fermi level it is lowest (0.000) at the upper end of that range.", "The remaining notes are on the crystal's structure and ground state.", "The magnetic order is undecided, since the lowest states are too close to rank with confidence.", "The electrons with a U may settle in several states, and this is the lowest that a search found in this cell.", "The crystal comes out as a metal with its U, which suits insulators: a U favours moments, and an order of charges or orbitals that would open a gap can be missed."]}, "run_times": {"this_property": ["Our DFT code, r²SCAN+U+rVV10 single point with density of states (18 atoms, 400 k-points, 1,944-point k-mesh for the density of states, spin-polarised): 57 min on 16 vCPUs (Intel Xeon)."]}}